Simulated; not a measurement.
{"formula": "C12H28O4P2S4", "space_group": "P-1", "property": "refractive index and optical absorption", "method": {"name": "r²SCAN+rVV10 by independent particles, moved to HSE06's gap, without excitons, local fields, phonons or spin–orbit coupling", "program": "dft", "known_error": "In our tests on three crystals of molecules or rare-gas atoms the refractive index was 6 to 9% too high, partly because their relaxed cells are denser than the measured ones."}, "notes": ["Local fields, which are strong in a molecule or a molecular ion, would lower the index most along its bonds, and can halve the birefringence, though they hardly changed a carbonate's.", "The onsets rest on HSE06's gap, which is too narrow in such crystals, and leave out excitons, which lower a real edge and so take back much of that error, or reverse it. In our two tests, that gap lay 0.3 and 0.4 eV above the measured edge of absorption.", "Coordinates of k are in the reciprocal axes of the conventional cell.", "The remaining notes are on the crystal's structure and ground state.", "In a crystal of molecules, the gap in r²SCAN+rVV10 was typically 35 to 45% narrower than by G₀W₀ in our tests."], "caution": "Some of these results are doubtful; see the notes after them.", "structure": {"cell": {"a": 7.889, "b": 8.214, "c": 8.447, "alpha": 97.42, "beta": 111.36, "gamma": 94.64}, "sites": [["C", "2i", 0.1355, 0.0225, 0.3889], ["C", "2i", 0.1274, 0.4265, 0.8204], ["C", "2i", 0.2217, 0.6273, 0.6536], ["C", "2i", 0.2613, 0.2295, 0.2488], ["C", "2i", 0.2477, 0.5823, 0.828], ["C", "2i", 0.2634, 0.0595, 0.2982], ["H", "2i", -0.0052, 0.035, 0.3078], ["H", "2i", -0.0175, 0.4372, 0.7534], ["H", "2i", 0.0791, 0.6452, 0.5864], ["H", "2i", 0.1225, 0.2441, 0.1656], ["H", "2i", 0.1397, 0.8974, 0.4192], ["H", "2i", 0.1485, 0.4025, 0.9498], ["H", "2i", 0.1777, 0.1105, 0.5094], ["H", "2i", 0.1624, 0.3212, 0.7511], ["H", "2i", 0.2548, 0.5275, 0.5759], ["H", "2i", 0.3062, 0.3232, 0.3651], ["H", "2i", 0.3108, 0.7408, 0.666], ["H", "2i", 0.3539, 0.2503, 0.1818], ["H", "2i", 0.3925, 0.5733, 0.8995], ["H", "2i", 0.4036, 0.042, 0.3766], ["P", "2i", 0.3261, 0.806, 0.1107], ["O", "2i", 0.1964, 0.721, 0.9226], ["O", "2i", 0.201, 0.9379, 0.1366], ["S", "2i", 0.4194, 0.6697, 0.2844], ["S", "2i", 0.4391, 0.0706, 0.9022]], "relaxed_in": "r²SCAN+rVV10", "starting_structure": "a measured one from the Crystallography Open Database"}, "values": {"refractive_index_at_long_wavelengths": 1.71, "electronic_permittivity": 2.91, "refractive_index_at_589_nm": 1.74, "refractive_index_at_589_nm_by_polarisation": {"at 49° from c": 1.64, "perpendicular to the bc plane": 1.66, "at 41° from c": 1.89}, "birefringence_at_long_wavelengths": 0.211, "birefringence_at_589_nm": 0.252, "abbe_number": 30, "onset_of_direct_absorption_at_1_per_μm_eV": 4.56, "onset_above_band_gap_eV": 0.34, "onset_of_direct_absorption_at_10_per_μm_eV": 4.58, "direct_absorption_at_589_nm_per_μm": 0, "efficiency_of_an_ideal_solar_cell_0.5_μm_thick_by_direct_absorption_percent": 0.0}, "ground_state": {"method": "r²SCAN+rVV10", "program": "dft", "energy_above_hull_meV_per_atom": 67, "magnetic_order": "none"}, "notes_on_the_results": {"notes": ["Every transition is moved up by 0.93 eV, which makes the least direct gap 4.21 eV, as in HSE06. That is also its band gap.", "The transition across r²SCAN+rVV10's least direct gap, at a point near k = (0.06, −0.12, 0.33), is forbidden or nearly so: its Kane energy 2|p|²/m is under 0.01 eV. The first transition at that point whose mean Kane energy is 1 eV or more lies 0.40 eV higher.", "Direct absorption that is under 1 per μm, but can still matter in a thick piece, begins at the least direct gap of 4.21 eV.", "Some polarisation reaches 1 per μm at 4.23 eV, but from 5.22 to 5.77 eV none does, and only at 6.46 eV do they all. The first polarisation lies at 37° from b and the last at 43° from a, 35° apart. In between, the strongest absorption falls back to 0.00 per μm, at 4.43 eV.", "Up to 11 eV, the mean ε₂, smoothed by 0.1 eV, has 5 peaks, of which the lowest in energy and the most prominent are 3.5 at 4.6 eV, 1.5 at 6.0 eV, 2.5 at 6.6 eV and 2.6 at 7.3 eV.", "A weaker band lies below the main absorption, and the onset at 1 per μm may be either's.", "The remaining notes are on the crystal's structure and ground state.", "Its volume ends 5% smaller than in the measured structure from which it began. The calculation leaves out thermal and zero-point expansion."]}, "run_times": {"this_property": ["HSE06 single point with band energies (50 atoms, 18 k-points, bands at 8 k-points): 16 s on 32 vCPUs (Intel Xeon).", "r²SCAN+rVV10 single point with independent-particle optics (50 atoms, 36 k-points, 18-point k-mesh for the optics, 188 bands, k·p interpolation between the k-points): 22 s on 16 vCPUs (AMD EPYC).", "r²SCAN+rVV10 single point with independent-particle optics (50 atoms, 36 k-points, 1 k-point for the optics, 71 empty bands): 41 s on 16 vCPUs (Intel Xeon).", "Together these used 25 vCPU-minutes."]}}